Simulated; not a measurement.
{"formula": "SrGaGe", "space_group": "P3m1", "property": "electric field gradients and quadrupole couplings", "method": {"name": "r²SCAN", "program": "dft", "known_error": "In our tests on 74 crystals, 83 quadrupole couplings of various elements lay typically 10% from the measured ones, and within 25% four times in five, though small ones can be far off."}, "notes": ["The gradients are for atoms at rest. Vzz is the tensor's principal value of largest size. A coupling is the size of eQVzz/h, for the isotope's tabulated quadrupole moment Q (Stone, IAEA, INDC(NDS)-0833, 2021)."], "caution": "Some of these results are doubtful; see the notes after them.", "structure": {"cell": {"a": 4.242, "c": 4.803}, "sites": [["Sr", "1a", 0, 0, 0], ["Ga", "1b", "1/3", "2/3", 0.448], ["Ge", "1c", "2/3", "1/3", 0.5478]], "relaxed_in": "r²SCAN", "starting_structure": "a guess, made by putting other elements into a known structure and scaling its cell"}, "values": {"sites": {"Sr": {"Vzz_1e21_V_per_m2": 1.74, "asymmetry": 0.0, "isotope": "87Sr", "quadrupole_coupling_size_MHz": 12.8, "highest_NQR_line_MHz": 2.14}, "Ga": {"Vzz_1e21_V_per_m2": 0.21, "asymmetry": 0.0, "Vzz_axis": "along c", "isotope": "69Ga", "quadrupole_coupling_size_MHz": 0.856, "highest_NQR_line_MHz": 0.428}, "Ge": {"Vzz_1e21_V_per_m2": -2.04, "asymmetry": 0.0, "isotope": "73Ge", "quadrupole_coupling_size_MHz": 9.66, "highest_NQR_line_MHz": 1.61}}}, "ground_state": {"method": "r²SCAN", "program": "dft", "energy_above_hull_meV_per_atom": 13, "magnetic_order": "none"}, "notes_on_the_results": {"notes": ["By Löwdin's projections, Ga's p orbital along the axis of Vzz holds 0.84 electrons, and the two across it 0.69 each on average. These counts move charge from anions to cations, so they compare only between sites with like neighbours, and to about 0.03 electron. In our tests an imbalance of under 0.2 electron followed the gradient poorly.", "At Sr and Ge, a coarser mesh of k-points may change the gradient by up to a quarter, or by 0.04 × 10²¹ V/m² where it is small.", "The remaining notes are on the crystal's structure and ground state.", "The crystal lies 13 meV per atom above another structure of this formula, one from the Materials Project in space group P6_3/mmc."]}, "run_times": {"this_property": ["r²SCAN single point with electric field gradients (3 atoms, 15,525 k-points): 27 s on 16 vCPUs (AMD EPYC).", "r²SCAN single point with electric field gradients (3 atoms, 6,171 k-points): 37 s on 4 vCPUs (AMD EPYC).", "r²SCAN single point (3 atoms, 3,402 k-points): 32 s on 4 vCPUs (AMD EPYC).", "Together these used 12 vCPU-minutes."]}}